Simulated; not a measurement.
{"formula": "LiNO3·3H2O", "space_group": "Cmcm", "property": "band gap under pressure", "method": {"name": "r²SCAN+rVV10, from cells of slightly less and more volume with the shape and atoms relaxed, at 0 K", "program": "dft", "known_error": "In our tests of r²SCAN on nine mostly stiff crystals without moments, the gap's dE/d ln V was on average 1.0 eV from the measured one and its dE/dP 7 meV per GPa, though a soft crystal's error per GPa can be many times that."}, "notes": ["Its molecules, chains or layers are only weakly bound to one another, so the modulus, and any slope per GPa, is rough.", "The remaining notes are on the crystal's structure and ground state.", "The gap in r²SCAN+rVV10 is typically 20 to 30% too narrow, by our tests."], "caution": "Some of these results are doubtful; see the notes after them.", "structure": {"cell": {"a": 6.492, "b": 12.566, "c": 5.933}, "sites": [["Li", "4a", 0, 0, 0], ["N", "4c", 0, 0.2161, 0.25], ["H", "8f", 0, 0.3056, 0.6195], ["H", "8g", 0.186, 0.5408, 0.25], ["H", "8g", 0.2041, 0.4171, 0.25], ["O", "4c", 0, 0.3168, 0.25], ["O", "4c", 0, 0.6476, 0.25], ["O", "8f", 0, 0.1684, 0.066], ["O", "8g", 0.2152, 0.982, 0.25]], "relaxed_in": "r²SCAN+rVV10", "starting_structure": "a measured one from the Crystallography Open Database"}, "values": {"gap_slope_with_pressure_meV_per_GPa": 3.1, "gap_slope_with_log_volume_eV": -0.07, "least_direct_gap_slope_with_log_volume_eV": -0.4, "hydrostatic_bulk_modulus_GPa": 23.2}, "ground_state": {"method": "r²SCAN+rVV10", "program": "dft", "energy_above_hull_meV_per_atom": 1, "band_gap_eV": 3.94, "magnetic_order": "none"}, "notes_on_the_results": {"notes": ["With 2% less and more volume (steps of 0.02 in ln V), and the shape and atoms relaxed, the pressure changes by +0.48 and −0.44 GPa, which is a bulk modulus of 23.2 GPa. Each 1% of volume changes a by 0.70%, b by −0.01% and c by 0.31%.", "The r²SCAN+rVV10 gap changes by +1 meV when squeezed and by −2 meV when stretched, so dE/d ln V is −0.07 eV and dE/dP is 3.1 meV per GPa.", "The least direct gap changes by +7 meV when squeezed and by −8 meV when stretched, so its dE/d ln V is −0.40 eV and its dE/dP is 17.1 meV per GPa.", "Its elastic constants didn't settle whether the structure is mechanically stable, and these results are for it with its symmetry kept.", "A slope of under 1 eV in the volume is within the method's error, so even its sign is unsure.", "The remaining notes are on the crystal's structure and ground state.", "Its volume ends 7% smaller than in the measured structure from which it began. The calculation leaves out thermal and zero-point expansion."]}, "run_times": {"this_property": ["r²SCAN+rVV10 relaxation in a fixed cell, 6 runs (28 atoms, 160 k-points): from 8 s (1 step) to 18 s (7 steps) on 16 vCPUs (AMD EPYC), summing to 85 s.", "r²SCAN+rVV10 single point with band energies, 3 runs (28 atoms, 48 k-points, bands at 36 k-points): 5 to 6 s each on 16 vCPUs (AMD EPYC), summing to 17 s.", "Together these used 27 vCPU-minutes."]}}